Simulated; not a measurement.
{"property": "core-level binding energies and their shifts (XPS)", "surface": "bare monoclinic HfO₂(-111)", "species": "Hacac (acetylacetone (enol)), after a reaction on the surface. It is split into C5H7O2 (bonded to the surface's Hf) and H (bonded to the surface's O). Within the adsorbate 1 O–H bond opened.", "structure_from": "r²SCAN+rVV10 in our DFT code relaxed it, after a search with a learned potential. That search was for the whole adsorbate and met this product on the way, so other products may lie lower, and the barrier to it wasn't calculated. In that functional it lies at -2.88 eV from the clean slab and the free adsorbate.", "series": ["Core levels of the products of the adsorption of the β-diketones on bare monoclinic HfO₂(-111), changing the end groups", "Core levels of the products of the adsorption of Hacac on bare oxides, changing the oxide", "Core levels of the products of the adsorption of Hacac on bare HfO₂, changing its form and face", "Core levels of the products of the adsorption of Hacac on monoclinic HfO₂(-111), changing how the surface is ended"], "slab": "The slab was cut from the bulk crystal, with 3 trilayers, of which the lowest is held. Its back is bare and relaxed. Here its cell has 74 O, 36 Hf, 5 C and 8 H in all, on 1.31 nm², which makes 0.76 of the added species per nm².", "definition": "A binding energy is the energy that takes one electron out of that atom's core shell, with the other electrons relaxed and the nuclei held, as in the main line of an X-ray photoelectron spectrum (XPS). It counts from the clean face's vacuum level, with the substrate's own lines held where they are on the clean face, as spectra are aligned in practice. A measured spectrum counts from the sample's Fermi level, and so lies several eV lower, so it's the distances between the lines here, the substrate's included, that compare with one. A shift is this line less the other, so that a positive one is a higher binding energy. Its initial-state part is the change in the depth of the shell's Kohn–Sham level without a hole, and its final-state part is the rest, which is negative where the hole is better screened. Satellites, multiplets and vibrations are left out.", "method": "Plane-wave PAW DFT in VASP 6.6.1, in r²SCAN, HSE06 and PBEsol, all on that one structure, with a cutoff of 450 eV, real-space projectors, Gaussian smearing of 0.05 eV, the Γ point, and the Coulomb kernel cut off across the vacuum. The PAW files are O, Hf_sv_GW, C and H. Each energy is the difference of two self-consistent total energies, with and without the hole (ΔSCF). The hole is spherical and has no spin, and the rest of the core is frozen. The runs have no spin. The electron leaves the slab. Our own classical correction turns the thin slab, with a hole in every cell, into a thick solid with one hole. It treats the hole as a charge in a layered dielectric (after Komsa and Pasquarello, Phys. Rev. Lett. 110, 095505, 2013), whose permittivity is the slab's own answer to a field in r²SCAN. With a hole the bands' fillings are held, with few or no empty bands, so VASP's warnings of too few bands and of their order are expected. The energy is minimised until a step gains under 3 meV, or for at most 16 steps (twice, if those still gain over 30), in PBEsol from the ground state's orbitals, and then in each other functional from the last one's. That aims at the state which grows out of the ground state, though where the hole pulls an empty level down, electrons can drift into it. Charges are Bader's, from critic2, and count the hole's own. They're only a rough guide to a shift, since a hole makes its atom's basin swell, and the border between two atoms of one element moves easily. So a species' gain of Bader electrons overstates what the hole draws from the slab, most of all where its atom is bonded to the surface. A bond here is a distance within about 0.4 Å of the sum of two covalent radii.", "scale": "The calculation gives only differences, so each functional is made to match one measured line of each element, which no shift depends on: O 1s at 539.9 eV in H2O gas (as given by Ozaki et al., 2016); C 1s at 290.84 eV in CH4 gas (as given by Wang and Chong, 2025); Hf 4f7/2 at 14.2 eV from the Fermi level in hafnium (as given by the X-Ray Data Booklet), with HSE06 made to match r²SCAN on HfCl4 gas instead. ", "known_errors": "Our lab check was on OH, water and small molecules on oxides, half of them on TiO₂. r²SCAN missed 14 measured shifts between two lines of one element in one sample by 0.30 eV on average, or 11% of their mean size (HSE06 by 0.31 eV and PBEsol by 0.29 eV), and by 1.1 at most, and had the right sign in 14 of the 14 of 0.2 eV or more. It missed 4 distances between lines of unlike elements by 0.34 eV on average, or 0.16% (HSE06 by 0.26 eV and PBEsol by 0.53 eV), and by 0.5 at most. That met our own marks. It had no case like this one, with such a species on this sort of substrate, so these values' errors may be larger. A transition metal's own line in a compound is less sure: r²SCAN missed 6 measured shifts of Ti, Cr, Fe and Co between gases by 0.45 eV on average, or 18% (HSE06 by 0.30 eV). The scale of Hf is set in a metallic crystal, and carries over to other materials less well. On such scales r²SCAN's binding energies of gases were off from measurements by -0.1 to +0.1 eV for Sn, -1.2 to -0.3 eV for Ti, -1.1 to -0.3 eV for Cr, +0.3 to +0.4 eV for Fe and +0.2 to +0.9 eV for Co (at most 0.3%), and no other element was tested. A distance between such a line and another element's has that error too, and shifts between like compounds should be surer. On the molecules by which we chose the PAW files, r²SCAN's shifts differed on average from those of all-electron PySCF, whose whole core relaxes, by 0.03 eV for O (2%; 8 molecules; 0.05 eV in the final-state part alone), 0.05 eV for C (1%; 10 molecules; 0.03 eV in the final-state part alone) and 0.04 eV for Hf (2%; 3 molecules; 0.25 eV in the final-state part alone). In tests on a few insulators and semiconductors, a line moved by 0.03 eV on average and 0.16 at most with the holes twice as far apart, at the same coverage (21 holes, in PBEsol); by 0.03 eV on average and 0.10 at most with a thicker slab (9 holes, in PBEsol); by 0.01 eV on average and 0.08 at most with a finer k-mesh (15 holes, in PBEsol); by 0.03 eV on average and 0.13 at most with a cutoff of 600 eV and exact projectors (9 holes, in r²SCAN). Between our thin slabs of one compound, the distance of the substrate's own lines from each other varies by up to about 0.4 eV (0.7 in SrTiO₃). No shift of a surface species from a free molecule was checked against measurements, and such a one also has the error of the face's vacuum level. The lines are for this coverage, and include the field of the species in the other cells. In three PBEsol tests outside metals, a quarter of the coverage moved a line by 0.14 to 0.37 eV, or 14 to 27% of the species' change to the vacuum level. A line also depends on its structure: bonds 0.02 Å shorter moved one molecule's Hf 4f by 0.22 eV.", "substrate": {"about": "Its own lines are of a hole on one atom near the clean slab's middle, which is only 4 Å under its outermost atoms, moved by their initial-state shifts to the mean of that element's atoms there.", "binding_energy_eV": {"Hf 4f7/2": {"r²SCAN": 21.57, "HSE06": 21.54, "PBEsol": 21.24}, "O 1s": {"r²SCAN": 535.48, "HSE06": 535.48, "PBEsol": 535.65}}, "standard_deviation_of_those_atoms'_levels_in_r²SCAN_eV": {"Hf": 0.1, "O": 0.33}, "electronic_permittivity_in_the_slab's_middle_in_r²SCAN": 4.5, "change_of_the_vacuum_level_from_the_clean_face's_in_r²SCAN_eV": -0.79}, "lines": [{"line": "O 1s", "atom": "O1", "which_is": "O in C5H7O2, bonded to C, and to Hf of the surface", "atoms_like_it_with_itself": 2, "bond_lengths_ang": {"C": [1.28], "surface Hf": [2.12]}, "height_over_the_clean_face's_outermost_heavy_atom_ang": 1.0, "binding_energy_eV": {"r²SCAN": 536.79, "HSE06": 536.74, "PBEsol": 536.88}, "shifts": [{"from": "the substrate's own line", "eV": {"r²SCAN": 1.31, "HSE06": 1.26, "PBEsol": 1.23}, "initial-state_part_in_r²SCAN_eV": 0.53, "final-state_part_in_r²SCAN_eV": 0.78}, {"from": "free Hacac's O bonded to C", "eV": {"r²SCAN": -0.42, "HSE06": -0.44, "PBEsol": -0.45}, "initial-state_part_in_r²SCAN_eV": 0.9, "final-state_part_in_r²SCAN_eV": -1.32}], "in_r²SCAN": {"bader_charge_without_and_with_the_hole_e": [-1.25, -0.74], "species'_gain_of_bader_electrons_with_the_hole": 0.2, "range_of_the_like_atoms'_initial-state_shifts_from_this_one_eV": [0.0, 0.12], "correction_for_the_hole's_images_already_included_eV": 2.59}}, {"line": "C 1s", "atom": "C2", "which_is": "C in C5H7O2, bonded to O and 2 C", "atoms_like_it_with_itself": 2, "bond_lengths_ang": {"O": [1.28], "C": [1.4, 1.5]}, "height_over_the_clean_face's_outermost_heavy_atom_ang": 2.0, "doubt": "Its energy was slow to settle, probably as electrons drifted into a level that the hole pulls down. So every functional's value may include some or all of that transfer, and a measured line may be split, or lie higher. ", "binding_energy_eV": {"r²SCAN": 292.33, "HSE06": 292.52, "PBEsol": 292.27}, "shifts": [{"from": "free Hacac's C bonded to O and 2 C (the mean of 2 such atoms, at 292.87 eV in r²SCAN)", "eV": {"r²SCAN": -0.54, "HSE06": -0.52, "PBEsol": -0.58}, "initial-state_part_in_r²SCAN_eV": 0.84, "final-state_part_in_r²SCAN_eV": -1.38}], "in_r²SCAN": {"bader_charge_without_and_with_the_hole_e": [0.75, -0.36], "species'_gain_of_bader_electrons_with_the_hole": 0.19, "range_of_the_like_atoms'_initial-state_shifts_from_this_one_eV": [0.0, 0.09], "correction_for_the_hole's_images_already_included_eV": 2.68}}, {"line": "C 1s", "atom": "C3", "which_is": "C in C5H7O2, bonded to 3 H and C", "atoms_like_it_with_itself": 2, "bond_lengths_ang": {"H": [1.09, 1.09, 1.1], "C": [1.5]}, "height_over_the_clean_face's_outermost_heavy_atom_ang": 2.3, "binding_energy_eV": {"r²SCAN": 290.25, "HSE06": 290.3, "PBEsol": 290.22}, "shifts": [{"from": "free Hacac's C bonded to 3 H and C (the mean of 2 such atoms, at 291.05 eV in r²SCAN, which lie from 290.88 to 291.21)", "eV": {"r²SCAN": -0.79, "HSE06": -0.79, "PBEsol": -0.82}, "initial-state_part_in_r²SCAN_eV": 0.4, "final-state_part_in_r²SCAN_eV": -1.19}], "in_r²SCAN": {"bader_charge_without_and_with_the_hole_e": [0.01, -1.15], "species'_gain_of_bader_electrons_with_the_hole": 0.12, "correction_for_the_hole's_images_already_included_eV": 2.73}}, {"line": "C 1s", "atom": "C4", "which_is": "C in C5H7O2, bonded to H and 2 C", "atoms_like_it_with_itself": 1, "bond_lengths_ang": {"H": [1.08], "C": [1.4, 1.4]}, "height_over_the_clean_face's_outermost_heavy_atom_ang": 2.4, "binding_energy_eV": {"r²SCAN": 289.55, "HSE06": 289.56, "PBEsol": 289.64}, "shifts": [{"from": "free Hacac's C bonded to H and 2 C", "eV": {"r²SCAN": -0.59, "HSE06": -0.6, "PBEsol": -0.6}, "initial-state_part_in_r²SCAN_eV": 0.67, "final-state_part_in_r²SCAN_eV": -1.26}], "in_r²SCAN": {"bader_charge_without_and_with_the_hole_e": [0.11, -1.25], "species'_gain_of_bader_electrons_with_the_hole": 0.16, "correction_for_the_hole's_images_already_included_eV": 2.72}}, {"line": "Hf 4f7/2", "atom": "Hf5", "which_is": "surface Hf bonded to 6 O, and to O of the species", "atoms_like_it_with_itself": 2, "bond_lengths_ang": {"O": [2.07, 2.12, 2.14, 2.16, 2.19, 2.24], "species O": [2.09]}, "height_over_the_clean_face's_outermost_heavy_atom_ang": -1.3, "binding_energy_eV": {"r²SCAN": 21.66, "HSE06": 21.65, "PBEsol": 21.32}, "shifts": [{"from": "the substrate's own line", "eV": {"r²SCAN": 0.09, "HSE06": 0.11, "PBEsol": 0.08}, "initial-state_part_in_r²SCAN_eV": 0.03, "final-state_part_in_r²SCAN_eV": 0.06}], "in_r²SCAN": {"bader_charge_without_and_with_the_hole_e": [2.67, 2.81], "range_of_the_like_atoms'_initial-state_shifts_from_this_one_eV": [0.0, 0.07], "correction_for_the_hole's_images_already_included_eV": 2.3}}, {"line": "O 1s", "atom": "O6", "which_is": "surface O bonded to H and 2 Hf", "atoms_like_it_with_itself": 1, "bond_lengths_ang": {"H": [0.97], "Hf": [2.15, 2.2]}, "height_over_the_clean_face's_outermost_heavy_atom_ang": 0.1, "binding_energy_eV": {"r²SCAN": 537.0, "HSE06": 537.0, "PBEsol": 537.03}, "shifts": [{"from": "the substrate's own line", "eV": {"r²SCAN": 1.52, "HSE06": 1.51, "PBEsol": 1.38}, "initial-state_part_in_r²SCAN_eV": 0.41, "final-state_part_in_r²SCAN_eV": 1.11}], "in_r²SCAN": {"bader_charge_without_and_with_the_hole_e": [-1.33, -0.81], "correction_for_the_hole's_images_already_included_eV": 2.37}}], "agreement_of_the_functionals": {"shifts_whose_sign_they_agree_on": 6, "shifts_whose_sign_they_disagree_on": 0, "other_shifts_within_0.1_eV_of_zero_in_one_or_more": 1, "their_mean_span": "0.06 eV, or 8% of the shifts' mean size"}, "clean_face's_top_atoms'_binding_energies_in_r²SCAN_eV": ["O bonded to 2 Hf, 0.0 Å deep: 534.35", "Hf bonded to 6 O, 1.4 Å deep: 21.67", "O bonded to 3 Hf, 0.5 Å deep: 535.17", "Hf bonded to 7 O, 1.4 Å deep: 21.33", "O bonded to 4 Hf, 2.2 Å deep: 535.37", "O bonded to 3 Hf, 1.0 Å deep: 535.04", "O bonded to 3 Hf, 2.5 Å deep: 535.28"], "structure": {"about": "In Å, with z along the outward normal. The atoms with lines are numbered, and the rest of the species and the slab's nearest atoms follow.", "cell_ang": [[11.87, 0.0, 0.0], [-4.945, 11.033, 0.0], [0.0, 0.0, 23.0]], "atoms": ["O1 0.00 0.00 0.00", "C2 -0.13 -0.79 0.99", "C3 2.99 -3.00 1.27", "C4 0.85 -1.70 1.40", "Hf5 2.72 -1.34 -2.31", "O6 1.67 2.84 -0.93", "C 2.08 -1.92 0.77", "O 2.49 -1.25 -0.24", "C -1.43 -0.70 1.73", "H 4.02 -2.66 1.22", "H 2.87 -3.86 0.60", "H 2.74 -3.32 2.28", "H 0.63 -2.32 2.26", "H -2.23 -0.95 1.04", "H -1.47 -1.36 2.60", "H -1.59 0.33 2.04", "H 1.36 2.09 -0.40", "O 0.74 -1.91 -2.21", "O 3.14 -3.32 -2.93", "Hf -0.41 -0.15 -2.07", "O 3.95 0.21 -3.14", "Hf 0.10 3.85 -2.00", "O 1.58 0.49 -2.31", "O 4.77 -1.80 -1.69", "Hf 2.88 2.03 -2.58", "O 2.36 -1.43 -4.53", "O 1.07 -4.37 -1.02", "O 1.16 3.10 -3.50", "O -1.64 -1.75 -1.45", "O 1.51 5.43 -1.88", "O 3.99 -5.34 -1.47", "O -1.03 2.12 -1.54", "O 7.37 -0.76 -1.01", "O 4.64 2.00 -1.48", "O 3.81 3.98 -2.96", "Hf 3.48 -3.25 -5.03", "Hf 2.12 -5.21 -2.46", "Hf 3.66 0.14 -5.29", "Hf 5.85 0.10 -1.92", "Hf 5.22 -3.79 -2.19"]}, "run_times": ["the ground state of a slab in VASP, in PBEsol and then r²SCAN and then HSE06, with its answer to a field (123 atoms): 3,778 s on 16 vCPUs (AMD EPYC).", "a core hole of a slab in VASP, in PBEsol and then r²SCAN and then HSE06, 6 runs (123 atoms): 1,408 to 2,963 s each on 16 vCPUs (AMD EPYC, Intel Xeon)."]}